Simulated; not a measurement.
{"formula": "LaYSb2", "space_group": "R-3m", "property": "orbital make-up of the electronic states", "method": {"name": "r²SCAN+rVV10, with Löwdin's projections of the states", "program": "our DFT code", "known_error": "In our tests on 61 crystals, our DFT code and VASP agreed within 0.05 eV on a centre and 1 point on a share nine times in ten, but another choice of orbitals often changes a share by 10 to 60% of itself, and typically moves a centre by 0.1 eV, or by 0.3 for an early metal's d and 0.7 for a metal's p."}, "notes": ["Our DFT code projects the states on free atoms' orbitals, made orthogonal by Löwdin's method, and our own script averages over energy, so counts and shares are approximate.", "A shell's centre is the mean energy of the middle 80% of its filled states, over all its element's atoms, and its marks are the means around their 10% and 90% points. Its count includes its share of the bonds, so a formally empty shell has one too.", "Energies are from the Fermi level, and states are counted down to −12 eV, or −17 for La 5d, Y 4d, Sb 5s and Sb 5p. A shell may have gaps between its marks, so its centre is a mean and needn't be a level. Weight in a distant band can pull a mark far out, and the centre too.", "Densities of states are of both spins, and are converged to about 5%, except beside narrow peaks and in dips. Those at the Fermi level are averaged over about 0.1 eV, so beside a steep edge they take in its tail.", "The rest of the states lies in shells that aren't named, such as most elements' outer s, or in no orbital, as between the atoms. Most metals' empty p shells aren't projected on, so their neighbours' counts and shares take in part of that weight.", "The d shells of La and Y are wide enough to take in part of the neighbours' states, so their weight in the filled states and at the Fermi level can be too high.", "The f shell of La is empty in the free atom, so its count is mixed in from other states, and its weight in the filled states and at the Fermi level depends much on the projection.", "These states are calculated without spin–orbit coupling, which would split Sb 5p."], "structure": {"cell": {"a": 4.5, "c": 21.983}, "sites": [["La", "3a", 0, 0, 0], ["Y", "3b", 0, 0, 0.5], ["Sb", "6c", 0, 0, 0.2456]], "relaxed_in": "r²SCAN+rVV10", "starting_structure": "a calculated one from the Alexandria database"}, "values": {"filled_shells": {"La 5d": {"electrons_per_atom": 2.0, "centre_eV": null, "lower_mark_eV": null, "upper_mark_eV": -1.0}, "La 4f": {"electrons_per_atom": 0.2, "centre_eV": -1.32, "lower_mark_eV": -3.9, "upper_mark_eV": -0.5}, "Y 4d": {"electrons_per_atom": 1.9, "centre_eV": null, "lower_mark_eV": null, "upper_mark_eV": -1.0}, "Sb 5s": {"electrons_per_atom": 1.5, "centre_eV": -8.75, "lower_mark_eV": -9.2, "upper_mark_eV": -8.2}, "Sb 5p": {"electrons_per_atom": 3.8, "centre_eV": -1.92, "lower_mark_eV": -3.1, "upper_mark_eV": -0.9}}, "states_at_the_fermi_level_per_eV_per_atom": 0.1, "mean_states_per_eV_per_atom_in_ranges_from_the_fermi_level": {"−1.5 to 0 eV": 0.61, "−0.3 to 0 eV": 0.094, "0 to 0.3 eV": 0.1, "0 to 1.5 eV": 0.3}, "shares_at_the_fermi_level_percent": {"Sb 5p": 40, "La 5d": 28, "Y 4d": 23, "La 4f": 7, "the rest": 2}, "states_at_the_fermi_level_per_eV_per_atom_of_its_element": {"La 5d": 0.11, "La 4f": 0.027, "Y 4d": 0.094, "Sb 5s": 0.0, "Sb 5p": 0.081}}, "ground_state": {"method": "r²SCAN+rVV10", "program": "our DFT code", "energy_above_hull_meV_per_atom": 6, "magnetic_order": "none"}, "notes_on_the_results": {"notes": ["Part of La 5d lies far down, among the s bands, which pull its lower mark down to −7.4 eV, and can pull its centre too, which comes out at −2.31 eV, so neither is given as a value.", "Part of Y 4d lies far down, among the s bands, which pull its lower mark down to −7.3 eV, and can pull its centre too, which comes out at −2.22 eV, so neither is given as a value.", "Within 1.5 eV of the Fermi level the density of states, per eV and atom and averaged over about 0.1 eV, is highest (1.66) at the lower end of that range. Within 1.5 eV of the Fermi level it is lowest (0.091) at −0.10 eV."]}, "run_times": {"this_property": ["Our DFT code, r²SCAN+rVV10 single point with density of states (4 atoms, 9×9×9 k-mesh, 17×17×17 k-mesh for the density of states): 17 s on 16 vCPUs (AMD EPYC)."]}}